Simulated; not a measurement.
{"formula": "NaAgSnSe3", "space_group": "P2_1/m", "property": "Mössbauer parameters", "of": {"nucleus": "119Sn"}, "method": {"name": "r²SCAN+rVV10", "program": "dft", "known_error": "In our tests its isomer shifts missed 27 measured ones by 0.12 mm/s on average, and its splittings were typically a quarter off, and too large for tin(II)."}, "notes": ["The parameters are for atoms at rest. Velocities are for the γ ray of 23.87 keV. The splitting has the sign of eQVzz, for the excited level's tabulated quadrupole moment Q of −132 mb (Stone, IAEA, INDC(NDS)-0833, 2021).", "The isomer shift is against CaSnO₃ or SnO₂, from the density at the nucleus by a straight line that is fitted to the measured shifts of 27 sites. How well it ranks similar crystals hasn't been tested.", "Spin–orbit coupling is left out, which can move the gradients at and beside Sn. In our tests it moved some heavy elements' by next to nothing, and Bi's in Bi₂Se₃ by over half.", "The remaining notes are on the crystal's structure and ground state.", "r²SCAN+rVV10 puts Cu's and Ag's filled d levels too high, so such a compound's gap is typically 0.6 to 1.1 eV too narrow, and can close."], "values": {"sites": {"Sn": {"isomer_shift_mm_per_s": 1.57, "quadrupole_splitting_mm_per_s": 0.62, "Vzz_1e21_V_per_m2": -7.13, "asymmetry": 0.51, "Vzz_axis": "towards a neighbouring Se"}}}, "structure": {"cell": {"a": 7.393, "b": 4.01, "c": 10.375, "beta": 103.79}, "sites": [["Na", "2e", 0.1362, 0.25, 0.1595], ["Ag", "2e", 0.8723, 0.25, 0.4535], ["Sn", "2e", 0.3848, 0.25, 0.8236], ["Se", "2e", 0.0267, 0.25, 0.7085], ["Se", "2e", 0.5202, 0.25, 0.3226], ["Se", "2e", 0.7117, 0.25, 0.0045]], "relaxed_in": "r²SCAN+rVV10", "starting_structure": "a calculated one from the Alexandria database"}, "ground_state": {"method": "r²SCAN+rVV10", "program": "dft", "energy_above_hull_meV_per_atom": 41, "magnetic_order": "none"}, "notes_on_the_results": {"notes": ["By Löwdin's projections, Sn's valence shell holds 1.30 s and 2.03 p electrons, of which the p orbital along the axis of Vzz holds 0.70 electrons, and the two across it 0.67 each on average. These counts move charge from anions to cations, so they compare only between sites with like neighbours, and to about 0.03 electron. In our tests an imbalance of under 0.2 electron followed the gradient poorly. In a few test crystals an s electron was worth about +3.6 mm/s of shift, and a p electron −0.4."]}, "run_times": {"this_property": ["r²SCAN+rVV10 single point with electric field gradients (12 atoms, 140 k-points): 13 s on 16 vCPUs (Intel Xeon).", "r²SCAN+rVV10 single point (12 atoms, 140 k-points): 19 s on 16 vCPUs (Intel Xeon).", "Together these used 8.5 vCPU-minutes."]}}